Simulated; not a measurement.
{"reaction": "[Sr(C₅H₇O₂)(H₂O)₆]⁺ ⇌ [Sr(C₅H₇O₂)(OH)(H₂O)₅] + H⁺", "what": "Loss of a proton from Sr(II) with 1 × acetylacetonate, at a net charge of +1", "ligand": {"name": "acetylacetonate", "as_a_neutral_molecule": "C₅H₈O₂", "SMILES_without_its_movable_protons,_and_with_its_donors_numbered": "CC(=[O:1])[CH-:3]C(C)=[O:2]"}, "about": "An equilibrium in water at 25 °C and infinite dilution, of the sort that decides what wet etches, cleans and polishes dissolve and keep in solution. A complex here has one central atom, and is given in its lowest form found, with whatever number of bound waters that has. Ions and ligands are crossed to fill series, so many of these species would really precipitate, polymerise or react further, or form too slowly to be seen, and none of that is considered.", "series": ["Loss of a proton from M(II) with 1 × acetylacetonate, at a net charge of +1", "Loss of a proton from Sr(II) with 1 × L, at a net charge of +1", "Loss of a proton from Sr(II) with n × acetylacetonate, at a net charge of +2 − n", "Loss of a proton from Sr(II) with 1 × acetylacetonate, at a net charge of q"], "method": {"solvent": "There are two models of the water, both inside a continuum. The fuller one gives each solute 12 explicit outer waters, beyond any that are bound to its centre. The other has no outer waters. The continuum has no hydrogen bonds, and hydrates small or highly charged ions too weakly, so without outer waters a reaction that neutralises charge is often too favourable by many powers of ten.", "structures": "The learned potential OrbMol-v2, with a cheap continuum and corrections from DFT, searched the number of bound waters, the donors, the protons' places, the shape and the conformation. The lowest forms were then relaxed in B3LYP-D4 by PySCF, in C-PCM water with SMD's radii, with def2-SVP on H to F, def2-TZVP on heavier atoms (less the main groups' f functions), and diffuse functions on N, chalcogens and halogens. They were ranked by their free energy in ωB97M-V, the main method, less 8 kJ/mol for each bound water, which is our estimate of its gain from outer waters. The lowest was given outer waters, as were any close second and any likely form with one or two more bound waters, which may last only among outer ones. The lowest of those was then taken, by that method and the potential's vibrations, or by DFT's own where those were in doubt. It's used in every method. The model with no outer waters uses the form from which that cluster was begun, which needn't be its own lowest. Except under its clusters, a species is described below as it is with no outer waters.", "outer_waters": "The learned potential searched about 250 arrangements of the outer waters on that form, and B3LYP-D4 relaxed the whole of the likeliest cluster in which the solute keeps its protons and ligands. Its vibrations are from one-sided differences of DFT's forces, less the potential's estimate of their anharmonic error. A solute X has the chemical potential of X(H₂O)₁₂, less that of (H₂O)₁₂ at a twelfth of the liquid's concentration. One minimum so stands for the liquid's many arrangements. Bound waters may come off as it relaxes, which leaves more than 12 outer ones, and those further ones are subtracted at water's own chemical potential. The solute's conformation isn't searched again among the waters, so it may keep an inner hydrogen bond that they would really open. A free ligand, or an ion with only water's ligands, usually has the mean of two or three independent searches. Any CCSD(T) value with outer waters is ωB97M-V's, plus what CCSD(T) changes in the reaction without them, in which each proton is for this counted as H₃O⁺ less H₂O. There is none if a species has another form among the waters.", "free_energies": "All methods share the terms for nuclear motion: a rigid rotor with B3LYP-D4's unscaled harmonic vibrations, from differences of its forces, with Grimme's free-rotor entropy for modes under about 100 cm⁻¹. Small imaginary wavenumbers, which waters' nearly free turns often give, count as real. The terms include the spin's multiplicity and the symmetry number, which for a complex and its clusters is that of its donors on the nearest ideal polyhedron, halved if it's chiral and its ligand isn't. A linear complex has the whole molecule's, if that is larger. Other forms, conformers and orbital degeneracy aren't counted. Solutes are at 1 mol/L, and water is the pure liquid.", "energies": "Final energies are single points by PySCF, in the def2-TZVPD basis with density fitting, in SMD's continuum of water at 25 °C, with SMD18's radii for Br and I and at least 2 Å for each metal. Elements past Kr have def2's scalar-relativistic core potentials, and there is no other relativity, no spin–orbit coupling and no counterpoise correction. The second continuum is C-PCM, with 1.2 times the van der Waals radii (1.32 Å for H, and at least 2.4 Å for metals) and no surface tensions. The values in a vacuum are on the same structures. There most ions with two or more negative charges don't bind their last electrons, which only the basis holds in.", "water": "With outer waters, a water molecule's chemical potential is the step from (H₂O)₁₂ to (H₂O)₁₃, by the means of about 16 searches of each. Without them, it's that of one molecule in the continuum, at 55.34 mol/L.", "protons": "With outer waters, the proton's chemical potential is calculated, as the step from (H₂O)₁₂ to H⁺(H₂O)₁₂. Without them it isn't calculated: its hydration free energy is −1112.5 kJ/mol, which Tissandier and colleagues derived from measurements (as given by Kelly, Cramer and Truhlar, J. Phys. Chem. B 111, 408).", "properties": "Charges, spins and Wiberg's bond orders are of ωB97M-V's orbitals in SMD, in intrinsic atomic orbitals that are built on the free atoms' Hartree–Fock orbitals. The frontier levels are that calculation's too, where the lowest empty one is often a diffuse state, and the dipole is about the centre of mass.", "tests": "Of 464 species that were searched again with twice the starts, 13 came out over 14 kJ/mol lower with outer waters, which is 2.5 powers of ten in a constant, and 13 as much higher. The largest fall was 25 kJ/mol. Of 925 searches of outer waters on ions that had several, 1 ended over 25 kJ/mol above their middle one, or the lower of two. Such a stray is left out, but wouldn't be noticed in a complex with a ligand, which nearly always has only one. In 189 reactions with no outer waters, ωB97M-V/def2-QZVPPD was 2.9 kJ/mol from the main method on average (4.2% of their free energies' mean size). In 189 reactions with no outer waters, ωB97M-V by Psi4 was 0.9 kJ/mol from the main method on average (1.3% of their free energies' mean size).", "runs": "The runs below include those on rival forms, whose warnings needn't apply to the forms that are used."}, "results": [{"model": "with 12 outer waters", "equation": "[Sr(C₅H₇O₂)(H₂O)₆]⁺ ⇌ [Sr(C₅H₇O₂)(OH)(H₂O)₅] + H⁺", "known_error": "Against 183 pKa values of complexes and oxoacids that were measured, or follow from measured constants, ωB97M-V's values with 12 outer waters were 1.6 powers of ten off on average (26% of their mean size), with a mean error of −0.3. The other methods' average misses were: PBE0-D3(BJ) 2.2, r²SCAN-D4 2.6, CCSD(T) 2.1 (on 81). Between like-charged cases that differ only in the ion or the ligand, the 1548 changes were off by 55% of their measured mean size, and 90% of the 1221 of a power of ten or more had the right sign. Within one oxidation state, the 563 changes were off by 80% of their measured mean size, and 85% of the 362 of a power of ten or more had the right sign. The check of ωB97M-V, whose marks were 2 powers of ten, 50% and 85%, was missed. For the 50 with this case's charges, the mean error was −0.1, with a standard deviation of 2.5. For the 4 with this ion, the mean error was +0.3. Too few have this ligand to give an error for those.", "scatter": "Independent searches of one solute's outer waters scatter by about 6 kJ/mol, which here is a standard deviation of about 1.4 in the value.", "pKa": {"ωB97M-V": 14.5, "PBE0-D3(BJ)": 13.0, "r²SCAN-D4": 11.9}, "agreement": "The 3 methods agree in sign, and span 2.6, or 18% of ωB97M-V's value. They share the structures and the model of the water, whose errors aren't in that spread."}, {"model": "with no outer waters", "equation": "[Sr(C₅H₇O₂)(H₂O)₆]⁺ ⇌ [Sr(C₅H₇O₂)(OH)(H₂O)₅] + H⁺", "known_error": "Against 184 pKa values of complexes and oxoacids that were measured, or follow from measured constants, ωB97M-V's values with no outer waters were 3.7 powers of ten off on average (61% of their mean size), with a mean error of −1.6. The other methods' average misses were: PBE0-D3(BJ) 3.7, r²SCAN-D4 3.6, LC-ωPBE-D3(BJ) 3.8, CCSD(T) 4.3 (on 98). Between like-charged cases that differ only in the ion or the ligand, the 1583 changes were off by 91% of their measured mean size, and 87% of the 1256 of a power of ten or more had the right sign. Within one oxidation state, the 564 changes were off by 118% of their measured mean size, and 85% of the 363 of a power of ten or more had the right sign. The check of ωB97M-V, whose marks were 2 powers of ten, 50% and 85%, was missed. For the 50 with this case's charges, the mean error was −2.6, with a standard deviation of 3.1. For the 4 with this ion, the mean error was −0.3. Too few have this ligand to give an error for those.", "pKa": {"ωB97M-V": 16.7, "PBE0-D3(BJ)": 18.7, "r²SCAN-D4": 17.2, "LC-ωPBE-D3(BJ)": 19.3}, "agreement": "The 4 methods agree in sign, and span 2.6, or 16% of ωB97M-V's value. They share the structures and the model of the water, whose errors aren't in that spread.", "in_another_continuum": {"ωB97M-V in C-PCM": 17.7}}], "free_energy's_parts_kJ_per_mol": {"ωB97M-V energy in a vacuum": 1119.7, "ωB97M-V SMD solvation": 130.3, "the protons' cited hydration": -1112.5, "B3LYP-D4 nuclear motion, with spin and symmetry": -41.9, "total with no outer waters": 95.6, "ωB97M-V change to the model with outer waters": -12.9, "total with 12 outer waters": 82.7}, "species": [{"species": "[Sr(C₅H₇O₂)(H₂O)₆]⁺", "spin": "singlet", "coordination_number": 8, "shape": "dodecahedral", "bonds_to_the_centre": [{"donor": "carbonyl O of C₅H₇O₂", "B3LYP-D4_lengths_Å": [2.484, 2.533], "ωB97M-V_bond_orders": [0.07, 0.05]}, {"donor": "H₂O", "B3LYP-D4_lengths_Å": [2.613, 2.623, 2.63, 2.63, 2.656, 2.733], "ωB97M-V_bond_orders": [0.05, 0.05, 0.05, 0.05, 0.04, 0.04]}], "ωB97M-V_charges_e": {"Sr": 1.78, "C₅H₇O₂": -0.88, "H₂O, on average": 0.02}, "most_positive_proton": {"on": "O", "ωB97M-V_charge_e": 0.425, "B3LYP-D4_bond_length_Å": 0.969}, "ωB97M-V_levels_eV": {"highest filled": -8.457, "lowest empty": 0.349}, "ωB97M-V_dipole_D": 13.54, "ωB97M-V_SMD_solvation_energy_kJ_per_mol": -307.1, "B3LYP-D4_zero_point_energy_kJ_per_mol": 654.6, "symmetry_number": 1, "searched": {"relaxations by the learned potential": 660, "constitutions ranked by DFT": 84, "forms that DFT began to relax": 10}, "other_forms": [{"form": "[Sr(C₅H₇O₂)(H₂O)₇]⁺", "spin": "singlet", "shape": "tricapped trigonal prismatic", "donors": {"carbonyl O of C₅H₇O₂": 2, "H₂O": 7}, "free_energy_above_it_with_no_outer_waters_kJ_per_mol": {"ωB97M-V": 10.2, "PBE0-D3(BJ)": 12.1, "r²SCAN-D4": 7.9, "LC-ωPBE-D3(BJ)": 15.1}}, {"form": "[Sr(C₅H₇O₂)(H₂O)₅]⁺", "spin": "singlet", "shape": "pentagonal bipyramidal", "donors": {"carbonyl O of C₅H₇O₂": 2, "H₂O": 5}, "free_energy_above_it_with_no_outer_waters_kJ_per_mol": {"ωB97M-V": 5.8, "PBE0-D3(BJ)": 3.1, "r²SCAN-D4": 7.8, "LC-ωPBE-D3(BJ)": 1.1}}], "B3LYP-D4_harmonic_wavenumbers_cm⁻¹": "55i 44i 15 27 34 38 48 54 70 72 73 80 83 89 92 95 99 107 111 116 131 133 138 147 159 165 168 177 184 203 206 212 219 224 225 236 260 282 328 343 349 354 365 382 415 531 576 627 657 675 796 943 947 1023 1024 1031 1036 1218 1270 1354 1357 1395 1426 1427 1429 1456 1541 1568 1570 1574 1576 1578 1581 1613 3028 3028 3102 3102 3146 3146 3204 3556 3768 3769 3771 3772 3773 3823 3845 3847 3850 3852 3854", "B3LYP-D4_atoms_Å": "Sr 0.000 0.000 0.000; C -0.662 4.844 -0.019; C -0.883 3.416 -0.467; O -0.270 2.511 0.186; C -1.741 3.176 -1.563; C -2.069 1.914 -2.114; C -3.022 1.871 -3.290; O -1.626 0.797 -1.700; H -1.218 5.573 -0.622; H 0.414 5.077 -0.070; H -0.963 4.943 1.038; H -2.201 4.049 -2.027; H -3.897 1.254 -3.024; H -3.364 2.866 -3.603; H -2.525 1.374 -4.140; O 0.430 -1.701 -1.995; O 1.988 0.984 -1.413; O -1.569 0.298 2.080; O 1.681 -1.729 1.005; O 1.551 1.368 1.788; O -1.646 -2.040 0.213; H 0.145 -1.431 -2.882; H 1.312 -2.081 -2.126; H 2.709 0.432 -1.752; H 2.418 1.801 -1.115; H -1.488 1.068 2.663; H -1.861 -0.425 2.657; H 1.687 -2.693 0.907; H 2.366 -1.534 1.662; H 1.390 1.293 2.740; H 1.034 2.149 1.497; H -2.113 -2.339 1.008; H -1.501 -2.841 -0.313", "forms_compared_with_outer_waters": {"about": "Each is from its own search, and as DFT left it. Their free energies are by ωB97M-V and the learned potential's vibrations, and are unsure by about 10 kJ/mol. ", "forms": [{"form": "[Sr(C₅H₇O₂)(H₂O)₆]⁺", "spin": "singlet", "shape": "dodecahedral", "donors": {"carbonyl O of C₅H₇O₂": 2, "H₂O": 6}, "free_energy_kJ_per_mol": 0}, {"form": "[Sr(C₅H₇O₂)(H₂O)₇]⁺", "spin": "singlet", "shape": "capped square antiprismatic", "donors": {"carbonyl O of C₅H₇O₂": 2, "H₂O": 7}, "free_energy_kJ_per_mol": 1}]}, "its_clusters_with_outer_waters": [{"hydrogen_bonds_given_to_the_outer_waters": 10, "hydrogen_bonds_taken_from_them": 5, "ωB97M-V_charge_on_them_e": 0.26, "B3LYP-D4_bonds_to_the_centre_Å": {"carbonyl O of C₅H₇O₂": [2.514, 2.559], "H₂O": [2.602, 2.654, 2.665, 2.67, 2.703, 2.809]}, "ωB97M-V_chemical_potential_less_that_with_no_outer_waters_kJ_per_mol": 6.8}], "the_first_cluster's_B3LYP-D4_atoms_Å": "Sr 0.000 0.000 0.000; C -0.256 4.841 -0.355; C -0.669 3.421 -0.671; O -0.352 2.529 0.175; C -1.382 3.168 -1.867; C -1.892 1.918 -2.275; C -2.724 1.849 -3.534; O -1.716 0.820 -1.644; H -0.574 5.560 -1.121; H 0.841 4.880 -0.252; H -0.682 5.133 0.619; H -1.599 4.023 -2.506; H -3.747 1.529 -3.274; H -2.775 2.810 -4.063; H -2.308 1.081 -4.206; O 0.465 -1.753 -1.938; O 2.007 0.934 -1.368; O -1.642 0.202 2.090; O 1.606 -1.626 1.381; O 1.449 1.564 1.828; O -1.269 -2.348 0.428; H -0.313 -2.103 -2.442; H 1.182 -1.557 -2.576; H 2.418 0.304 -2.001; H 2.744 1.278 -0.821; H -1.693 1.074 2.549; H -1.190 -0.392 2.736; H 1.608 -2.486 0.904; H 2.556 -1.363 1.414; H 1.262 1.488 2.791; H 0.848 2.256 1.469; H -2.191 -2.185 0.719; H -0.862 -2.857 1.144; O -1.488 2.538 3.552; H -0.720 2.153 4.034; H -2.175 2.654 4.225; O 4.155 -2.595 -1.105; H 3.365 -3.130 -0.872; H 4.278 -2.003 -0.329; O -3.558 -1.137 -1.762; H -2.913 -0.382 -1.780; H -3.723 -1.275 -0.808; O -3.726 -1.244 1.094; H -3.118 -0.615 1.557; H -4.344 -1.569 1.764; O -1.798 -2.721 -3.110; H -2.495 -2.247 -2.585; H -1.903 -3.658 -2.888; O 1.665 -3.693 -0.442; H 1.250 -4.568 -0.464; H 1.137 -3.113 -1.048; O 3.824 1.675 0.633; H 3.011 1.762 1.199; H 4.376 2.451 0.812; O 0.717 1.139 4.456; H 0.508 0.178 4.336; H 1.301 1.203 5.226; O 2.939 -1.078 -3.000; H 3.479 -1.638 -2.380; H 3.442 -1.012 -3.826; O 0.039 -1.347 3.641; H -0.220 -2.191 4.079; H 0.662 -1.578 2.912; O -0.783 -3.655 4.907; H -0.083 -4.316 5.029; H -1.470 -4.119 4.405; O 4.274 -0.942 1.147; H 4.920 -1.098 1.853; H 4.265 0.036 0.993"}, {"species": "[Sr(C₅H₇O₂)(OH)(H₂O)₅]", "spin": "singlet", "coordination_number": 8, "shape": "distorted dodecahedral", "bonds_to_the_centre": [{"donor": "carbonyl O of C₅H₇O₂", "B3LYP-D4_lengths_Å": [2.494, 2.55], "ωB97M-V_bond_orders": [0.07, 0.05]}, {"donor": "OH", "B3LYP-D4_lengths_Å": [2.525], "ωB97M-V_bond_orders": [0.06]}, {"donor": "H₂O", "B3LYP-D4_lengths_Å": [2.618, 2.629, 2.643, 2.765, 2.825], "ωB97M-V_bond_orders": [0.05, 0.05, 0.05, 0.04, 0.03]}], "ωB97M-V_charges_e": {"Sr": 1.78, "C₅H₇O₂": -0.87, "H₂O, on average": -0.02, "OH": -0.8}, "most_positive_proton": {"on": "O", "ωB97M-V_charge_e": 0.423, "B3LYP-D4_bond_length_Å": 0.969}, "ωB97M-V_levels_eV": {"highest filled": -8.415, "lowest empty": 0.437}, "ωB97M-V_dipole_D": 12.33, "ωB97M-V_SMD_solvation_energy_kJ_per_mol": -176.7, "B3LYP-D4_zero_point_energy_kJ_per_mol": 625.4, "symmetry_number": 0.5, "searched": {"relaxations by the learned potential": 220, "constitutions ranked by DFT": 30, "forms that DFT began to relax": 9}, "other_forms": [{"form": "[Sr(C₅H₇O₂)(OH)(H₂O)₇]", "spin": "singlet", "shape": "capped square antiprismatic", "donors": {"carbonyl O of C₅H₇O₂": 1, "H₂O": 7, "OH": 1}, "free_energy_above_it_with_no_outer_waters_kJ_per_mol": {"ωB97M-V": 21.2, "PBE0-D3(BJ)": 17.4, "r²SCAN-D4": 10.9, "LC-ωPBE-D3(BJ)": 25.7}}, {"form": "[Sr(C₅H₇O₂)(OH)(H₂O)₄]", "spin": "singlet", "shape": "capped trigonal prismatic", "donors": {"carbonyl O of C₅H₇O₂": 2, "H₂O": 4, "OH": 1}, "free_energy_above_it_with_no_outer_waters_kJ_per_mol": {"ωB97M-V": 0.1, "PBE0-D3(BJ)": -5.5, "r²SCAN-D4": -0.2, "LC-ωPBE-D3(BJ)": -5.0}}], "B3LYP-D4_harmonic_wavenumbers_cm⁻¹": "14i 18 29 37 50 61 68 68 72 79 83 93 97 105 109 111 123 128 136 144 156 166 169 175 186 196 206 210 218 221 227 260 277 280 328 340 350 352 354 371 381 418 530 566 576 646 674 684 795 943 948 1023 1024 1031 1035 1097 1219 1269 1353 1356 1396 1426 1427 1430 1457 1541 1571 1573 1576 1577 1585 1613 2572 3027 3028 3101 3102 3145 3146 3204 3512 3769 3770 3770 3821 3822 3825 3847 3849 3849", "B3LYP-D4_atoms_Å": "Sr 0.000 0.000 0.000; C 0.475 3.846 -2.929; C -0.053 3.088 -1.728; O 0.350 1.891 -1.588; C -0.949 3.754 -0.857; C -1.542 3.217 0.306; C -2.483 4.088 1.109; O -1.345 2.036 0.740; H 1.576 3.877 -2.882; H 0.087 4.871 -2.994; H 0.208 3.299 -3.848; H -1.206 4.783 -1.109; H -2.100 4.182 2.139; H -2.611 5.090 0.679; H -3.467 3.594 1.175; O -2.337 -0.429 -1.124; O 1.447 1.007 1.935; O 2.295 -0.821 -0.660; O 0.521 -1.458 -2.363; O -0.137 -2.530 0.752; O -1.620 -0.138 2.237; H 1.368 -1.297 -1.802; H 3.000 -0.245 -0.987; H 2.276 0.591 2.216; H 0.625 -3.114 0.617; H -3.150 -0.080 -0.727; H -2.451 -0.635 2.210; H 1.068 1.385 2.744; H 0.368 -2.413 -2.344; H -1.852 0.778 1.966; H -2.591 -1.285 -1.502; H -0.483 -2.768 1.626", "forms_compared_with_outer_waters": {"about": "Each is from its own search, and as DFT left it. Their free energies are by ωB97M-V and the learned potential's vibrations, and are unsure by about 10 kJ/mol. ", "forms": [{"form": "[Sr(C₅H₇O₂)(OH)(H₂O)₅]", "spin": "singlet", "shape": "square antiprismatic", "donors": {"carbonyl O of C₅H₇O₂": 2, "H₂O": 5, "OH": 1}, "free_energy_kJ_per_mol": 0}, {"form": "[Sr(C₅H₇O₂)(OH)(H₂O)₅]", "spin": "singlet", "shape": "capped trigonal prismatic", "donors": {"carbonyl O of C₅H₇O₂": 1, "H₂O": 5, "OH": 1}, "free_energy_kJ_per_mol": 8}]}, "its_clusters_with_outer_waters": [{"hydrogen_bonds_given_to_the_outer_waters": 8, "hydrogen_bonds_taken_from_them": 8, "ωB97M-V_charge_on_them_e": -0.13, "B3LYP-D4_bonds_to_the_centre_Å": {"carbonyl O of C₅H₇O₂": [2.513, 2.517], "OH": [2.593], "H₂O": [2.662, 2.695, 2.714, 2.764, 2.8]}, "ωB97M-V_chemical_potential_less_that_with_no_outer_waters_kJ_per_mol": -13.2}], "the_first_cluster's_B3LYP-D4_atoms_Å": "Sr 0.000 0.000 0.000; C 0.231 3.586 -3.251; C -0.160 2.930 -1.943; O 0.446 1.862 -1.633; C -1.150 3.561 -1.146; C -1.538 3.169 0.148; C -2.514 4.032 0.914; O -1.102 2.129 0.753; H 1.291 3.885 -3.197; H -0.378 4.470 -3.485; H 0.143 2.852 -4.067; H -1.598 4.473 -1.542; H -2.023 4.409 1.827; H -2.880 4.885 0.327; H -3.367 3.417 1.239; O -2.165 -0.339 -1.512; O 0.876 -0.089 2.547; O 2.506 -0.499 -0.443; O 0.805 -1.204 -2.396; O 0.137 -2.676 0.430; O -2.085 -0.998 1.514; H 1.619 -1.089 -1.842; H 3.128 0.047 -0.945; H 1.863 -0.191 2.503; H 1.043 -2.985 0.187; H -2.960 0.077 -1.093; H -2.542 -1.625 0.931; H 0.540 -0.916 2.951; H 0.683 -2.166 -2.554; H -2.797 -0.389 1.834; H -2.310 -1.310 -1.493; H 0.035 -2.849 1.387; O 2.777 -3.053 -0.172; H 2.783 -2.048 -0.356; H 3.085 -3.486 -0.981; O 0.349 0.045 -4.824; H -0.559 0.366 -4.634; H 0.610 -0.387 -3.979; O -2.982 2.176 4.300; H -3.047 1.740 5.162; H -2.017 2.142 4.057; O -4.239 1.042 -0.415; H -4.221 0.986 0.568; H -5.128 0.752 -0.669; O -0.457 2.205 3.360; H 0.075 1.380 3.312; H -0.759 2.292 2.418; O 3.505 -0.376 2.017; H 3.752 -1.304 2.218; H 3.184 -0.412 1.062; O -1.969 -3.131 -1.235; H -2.643 -3.737 -0.893; H -1.268 -3.078 -0.537; O 4.039 -3.166 2.248; H 3.601 -3.245 1.364; H 3.434 -3.602 2.867; O -0.496 -2.442 3.150; H -0.847 -2.941 3.902; H -1.259 -1.969 2.736; O -2.210 0.858 -3.987; H -2.207 0.394 -3.114; H -2.939 0.455 -4.481; O -4.064 0.688 2.331; H -4.823 0.213 2.702; H -3.712 1.255 3.070; O 0.051 -3.812 -3.015; H 0.552 -4.544 -2.624; H -0.748 -3.723 -2.447"}], "run_times": ["a search by a learned potential (OrbMol-v2, with a cheap continuum), with single points by B3LYP-D4 in C-PCM water in PySCF (39 atoms): 886 s on 16 vCPUs (AMD EPYC).", "relaxation of the likeliest forms by B3LYP-D4 in C-PCM water, in PySCF, 3 runs (38 to 39 atoms): 608 to 2,831 s each on 16 vCPUs (Intel Xeon).", "a search by a learned potential (OrbMol-v2, with a cheap continuum), with single points and forces by B3LYP-D4 in C-PCM water in PySCF, 3 runs (36 to 39 atoms): 907 to 1,428 s each on 16 vCPUs (AMD EPYC, Intel Xeon).", "a search by a learned potential (OrbMol-v2, with a cheap continuum), with single points by B3LYP-D4 in C-PCM water in PySCF (3 atoms): 18 s on 8 vCPUs (AMD EPYC).", "relaxation of the likeliest forms by B3LYP-D4 in C-PCM water, in PySCF (3 atoms): 17 s on 4 vCPUs (AMD EPYC).", "vibrations by B3LYP-D4 in C-PCM water, in PySCF (3 atoms): 5 s on 4 vCPUs (AMD EPYC).", "def2-TZVPD single points in PySCF, in four functionals in SMD water, and in ωB97M-V also in C-PCM and a vacuum, 3 runs (3 to 27 atoms): 11 to 1,374 s each on 4 vCPUs (AMD EPYC, Intel Xeon).", "def2-TZVPD single points in PySCF, in four functionals in SMD water, and in ωB97M-V also in C-PCM and a vacuum, 8 runs (29 to 39 atoms): 780 to 3,357 s each on 8 vCPUs (AMD EPYC, Intel Xeon).", "vibrations by B3LYP-D4 in C-PCM water, in PySCF, 2 runs (36 to 38 atoms): 1,463 to 1,703 s each on 32 vCPUs (AMD EPYC, Intel Xeon).", "vibrations by B3LYP-D4 in C-PCM water, in PySCF, 5 runs (29 to 33 atoms): 1,225 to 2,123 s each on 16 vCPUs (AMD EPYC, Intel Xeon).", "relaxation of the likeliest forms by B3LYP-D4 in C-PCM water, in PySCF (30 atoms): 372 s on 8 vCPUs (AMD EPYC).", "a search of outer waters by a learned potential (OrbMol-v2, with a cheap continuum), 4 runs (68 to 74 atoms): 1,410 to 2,644 s each on 32 vCPUs (AMD EPYC).", "relaxation with outer waters by B3LYP-D4 in C-PCM water, in PySCF, 4 runs (68 to 74 atoms): 1,038 to 1,528 s each on 32 vCPUs (AMD EPYC, Intel Xeon).", "def2-TZVPD single points in PySCF, in three functionals in SMD water, 3 runs (68 to 72 atoms): 1,409 to 1,829 s each on 32 vCPUs (AMD EPYC, Intel Xeon).", "vibrations with outer waters by B3LYP-D4 in C-PCM water, in PySCF, 8 runs (68 to 69 atoms): 2,977 to 7,557 s each on 32 vCPUs (AMD EPYC, Intel Xeon).", "def2-TZVPD single points in PySCF, in three functionals in SMD water (74 atoms): 1,614 s on 60 vCPUs (AMD EPYC)."]}